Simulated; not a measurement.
{"pair": "Cl–Hg", "atomic_numbers": [17, 80], "series": ["Short-range repulsion between Cl and another atom", "Short-range repulsion between Hg and another atom"], "about": "The energy of two neutral atoms as they're pushed together, over that of the separate atoms in the same method. It sets how an ion scatters and slows in plasma etching, sputtering and implantation. Each value is that of the lowest electronic state found with the nuclei at rest. A real collision can be too fast to stay in that state, and can eject electrons, and in a solid the neighbours change the last few eV.", "method": "All-electron calculations in PySCF, spin-unrestricted, with scalar relativity (spin-free X2C), Gaussian nuclei, density fitting and no spin–orbit coupling. The basis is Dyall's uncontracted all-electron triple-zeta one, to which we added even-tempered diffuse functions, and d and f functions in its gaps. It has no counterpoise correction. Of the functionals, r²SCAN is the main one, and only ωB97M-V has a term for dispersion.", "search": "At each distance r²SCAN searched the spins and the numbers of filled σ, π, δ and φ orbitals, in the like double-zeta basis, with real orbitals and the symmetry C2v. It moved one electron at a time, tried the neighbouring distances' configurations and orbitals, and tried opposite spins on the two atoms. The other methods ranked up to twelve of its configurations within 2 eV of its lowest, in that basis. Its own lowest few and each of theirs were then run in the triple-zeta basis, where each method gives its lowest. They all start from r²SCAN's orbitals, so they can miss a state that it puts higher or lacks, as where Hartree–Fock would part the two spins further, or slide into another of the same symmetry. No solution's stability was tested, so one may be a saddle point, and too high. For each free atom, up to eight within 2 eV were run in every method. A d-block atom was also run from every high-spin filling of its s and d orbitals, and of their hybrids. Under about 100 eV, Hartree–Fock then made a like search of its own for the pair, and gives the lower of its two results. MP2 and CCSD(T) weren't run on that search's states.", "correlated_methods": "CCSD(T) is unrestricted MP2 in the triple-zeta basis, plus the difference between CCSD(T) and MP2 in the double-zeta one, without its highest empty orbitals. For the pair it's the lowest over the configurations that are lowest in r²SCAN, ωB97M-V or MP2. A run with an amplitude over 0.6 has broken down, and isn't counted, for the pair or for an atom. CCSD(T) also needs the same Hartree–Fock determinant in both bases. So under 100 eV it isn't given where a jump in the difference between their MP2 correlation energies suggests otherwise, as at about 0.2% of points. MP2 and CCSD(T) correlate the outer 19 of the 97 electrons, and are given only at distances where a gap still lies between those and the rest. In MP2 tests of four heavy pairs that freeze shallow shells, that raised the repulsion by up to 4% at 20 to 110 eV, and by up to 16% at a few eV.", "formulas": "ZBL, Kr–C and Molière aren't calculations of this pair. They're the general screened Coulomb formulas that simulators of sputtering and implantation use, with the last two on Firsov's screening length, as in SDTrimSP's manual (Mutzke et al., report IPP 2019-02).", "numerical_checks": "A sample of 89 pairs was searched again, about twice as widely. Atoms with open d shells are the hardest to search, and there is one such atom in 39 of those pairs, and two in 14. Of the sample's 1845 distances, the second search was over 0.05 eV lower at 5 (at worst by 0.08 eV, for Mg–La at 2.2 Å, or 4% of its energy of 2.11 eV), and the first at 4 (at worst by 0.12 eV, for Br–Zr at 2 Å, or 7.1% of its energy of -1.67 eV). At 24 test geometries of 12 pairs, a much finer grid, exact integrals on the same density, and dropping fewer nearly dependent functions each moved r²SCAN's repulsion by at most 0.004 eV, and at most 0.7%.", "lab_check": "This sort of pair hasn't been checked against measurements, which we have only for pairs of noble gases. Pairs of noble gases missed our check against 26 curves of 14 pairs, which were fitted to the scattering of fast beams between 1954 and 1974, and mostly come from one review (Leonas, Sov. Phys. Usp. 15, 266 (1973)). At the middles of those curves, from 0.4 to 78 eV, r²SCAN's closest approach is off by a mean 5.4% (the mark was 5%, the signed mean is +3.7% and the worst 13%), CCSD(T)'s by 5.4% and the ZBL formula's by 9.7%. In its changes between pairs, of a mean 0.61 Å, r²SCAN is off by 21% (the mark was a third), with the right sign in 219 of the 222 over 0.1 Å.", "free_atoms_in_r²SCAN": {"Cl": {"spin": 1, "highest_filled_level_eV": -8.44}, "Hg": {"spin": 0, "highest_filled_level_eV": -7.01}}, "energies_eV": [{"distance_Å": 0.3, "r²SCAN": 7933.1, "LDA": 7915.4, "PBE0": 7929.1, "ωB97M-V": 7932.8, "Hartree–Fock": 7939.8, "ZBL": 8510.2, "Kr–C": 7887.3, "Molière": 8375.7}, {"distance_Å": 0.35, "r²SCAN": 5347.0, "LDA": 5331.4, "PBE0": 5343.8, "ωB97M-V": 5347.1, "Hartree–Fock": 5354.3, "ZBL": 5713.9, "Kr–C": 5275.5, "Molière": 5861.0}, {"distance_Å": 0.4, "r²SCAN": 3715.3, "LDA": 3701.8, "PBE0": 3712.8, "ωB97M-V": 3715.5, "Hartree–Fock": 3722.1, "ZBL": 3970.0, "Kr–C": 3643.5, "Molière": 4229.3}, {"distance_Å": 0.45, "r²SCAN": 2637.6, "LDA": 2626.4, "PBE0": 2635.8, "ωB97M-V": 2637.9, "Hartree–Fock": 2643.5, "MP2": 2640.6, "CCSD(T)": 2641.1, "ZBL": 2835.0, "Kr–C": 2582.3, "Molière": 3119.4}, {"distance_Å": 0.5, "r²SCAN": 1917.0, "LDA": 1907.3, "PBE0": 1915.6, "ωB97M-V": 1917.3, "Hartree–Fock": 1922.1, "MP2": 1918.8, "CCSD(T)": 1919.6, "ZBL": 2070.2, "Kr–C": 1869.9, "Molière": 2338.1}, {"distance_Å": 0.6, "r²SCAN": 1082.3, "LDA": 1074.6, "PBE0": 1081.4, "ωB97M-V": 1082.6, "Hartree–Fock": 1087.4, "MP2": 1083.7, "CCSD(T)": 1084.8, "ZBL": 1163.0, "Kr–C": 1032.4, "Molière": 1359.1}, {"distance_Å": 0.7, "r²SCAN": 644.3, "LDA": 638.1, "PBE0": 643.7, "ωB97M-V": 644.7, "Hartree–Fock": 649.1, "MP2": 646.0, "CCSD(T)": 646.8, "ZBL": 688.6, "Kr–C": 600.9, "Molière": 815.2}, {"distance_Å": 0.8, "r²SCAN": 387.5, "LDA": 382.7, "PBE0": 387.1, "ωB97M-V": 387.8, "Hartree–Fock": 391.3, "MP2": 388.4, "CCSD(T)": 389.3, "ZBL": 423.9, "Kr–C": 363.6, "Molière": 499.7}, {"distance_Å": 0.9, "r²SCAN": 237.5, "LDA": 233.7, "PBE0": 237.3, "ωB97M-V": 237.8, "Hartree–Fock": 240.5, "MP2": 237.7, "CCSD(T)": 238.6, "ZBL": 269.0, "Kr–C": 226.4, "Molière": 311.3}, {"distance_Å": 1.0, "r²SCAN": 149.5, "LDA": 146.5, "PBE0": 149.4, "ωB97M-V": 149.8, "Hartree–Fock": 152.3, "MP2": 149.4, "CCSD(T)": 150.3, "ZBL": 175.1, "Kr–C": 144.0, "Molière": 196.4}, {"distance_Å": 1.1, "r²SCAN": 96.31, "LDA": 93.81, "PBE0": 96.32, "ωB97M-V": 96.66, "Hartree–Fock": 99.03, "MP2": 96.04, "CCSD(T)": 96.96, "ZBL": 116.4, "Kr–C": 93.07, "Molière": 125.2}, {"distance_Å": 1.2, "r²SCAN": 62.84, "LDA": 60.71, "PBE0": 62.89, "ωB97M-V": 63.2, "Hartree–Fock": 65.47, "MP2": 62.59, "CCSD(T)": 63.47, "ZBL": 78.94, "Kr–C": 60.9, "Molière": 80.42}, {"distance_Å": 1.3, "r²SCAN": 41.01, "LDA": 39.2, "PBE0": 41.1, "ωB97M-V": 41.37, "Hartree–Fock": 43.48, "MP2": 40.88, "CCSD(T)": 41.65, "ZBL": 54.47, "Kr–C": 40.24, "Molière": 52.04}, {"distance_Å": 1.4, "r²SCAN": 26.46, "LDA": 24.93, "PBE0": 26.58, "ωB97M-V": 26.81, "Hartree–Fock": 28.69, "MP2": 26.45, "CCSD(T)": 27.1, "ZBL": 38.19, "Kr–C": 26.79, "Molière": 33.87}, {"distance_Å": 1.5, "r²SCAN": 16.7, "LDA": 15.41, "PBE0": 16.82, "ωB97M-V": 17.01, "Hartree–Fock": 18.64, "MP2": 16.77, "CCSD(T)": 17.3, "ZBL": 27.17, "Kr–C": 17.95, "Molière": 22.16}, {"distance_Å": 1.6, "r²SCAN": 10.16, "LDA": 9.08, "PBE0": 10.29, "ωB97M-V": 10.42, "Hartree–Fock": 11.81, "MP2": 10.29, "CCSD(T)": 10.71, "ZBL": 19.59, "Kr–C": 12.09, "Molière": 14.56}, {"distance_Å": 1.8, "r²SCAN": 2.96, "LDA": 2.197, "PBE0": 3.084, "ωB97M-V": 3.124, "Hartree–Fock": 4.121, "MP2": 3.169, "CCSD(T)": 3.416, "ZBL": 10.55, "Kr–C": 5.555, "Molière": 6.362}, {"distance_Å": 2.0, "r²SCAN": -0.012, "LDA": -0.576, "PBE0": 0.1, "ωB97M-V": 0.075, "Hartree–Fock": 0.818, "MP2": 0.253, "CCSD(T)": 0.37, "ZBL": 5.914, "Kr–C": 2.587, "Molière": 2.814}, {"distance_Å": 2.2, "r²SCAN": -1.064, "LDA": -1.507, "PBE0": -0.96, "ωB97M-V": -1.011, "Hartree–Fock": -0.412, "MP2": -0.735, "CCSD(T)": -0.711, "ZBL": 3.418, "Kr–C": 1.217, "Molière": 1.257}], "closest_approach": {"about": "The turning point of a head-on collision with that energy in the centre-of-mass frame, by interpolating each method's energies.", "values": [{"energy_eV": 1, "distance_Å": {"r²SCAN": 1.907, "LDA": 1.864, "PBE0": 1.916, "ωB97M-V": 1.916, "Hartree–Fock": 1.983, "MP2": 1.925, "CCSD(T)": 1.939, "ZBL": 2.68, "Kr–C": 2.252, "Molière": 2.257}, "formulas'_errors_in_%_of_r²SCAN's_distance": {"ZBL": 40.5, "Kr–C": 18.1, "Molière": 18.3}, "of_the_methods_but_Hartree–Fock": {"spread_in_%_of_r²SCAN's_distance": 3.9, "against_ZBL": "all stop the atoms closer together"}}, {"energy_eV": 3, "distance_Å": {"r²SCAN": 1.798, "LDA": 1.765, "PBE0": 1.804, "ωB97M-V": 1.805, "Hartree–Fock": 1.85, "MP2": 1.808, "CCSD(T)": 1.819, "ZBL": 2.249, "Kr–C": 1.961, "Molière": 1.984}, "formulas'_errors_in_%_of_r²SCAN's_distance": {"ZBL": 25.1, "Kr–C": 9.1, "Molière": 10.3}, "of_the_methods_but_Hartree–Fock": {"spread_in_%_of_r²SCAN's_distance": 3.0, "against_ZBL": "all stop the atoms closer together"}}, {"energy_eV": 10, "distance_Å": {"r²SCAN": 1.603, "LDA": 1.583, "PBE0": 1.605, "ωB97M-V": 1.608, "Hartree–Fock": 1.634, "MP2": 1.606, "CCSD(T)": 1.614, "ZBL": 1.818, "Kr–C": 1.648, "Molière": 1.69}, "formulas'_errors_in_%_of_r²SCAN's_distance": {"ZBL": 13.4, "Kr–C": 2.8, "Molière": 5.5}, "of_the_methods_but_Hartree–Fock": {"spread_in_%_of_r²SCAN's_distance": 1.9, "against_ZBL": "all stop the atoms closer together"}}, {"energy_eV": 30, "distance_Å": {"r²SCAN": 1.372, "LDA": 1.36, "PBE0": 1.373, "ωB97M-V": 1.374, "Hartree–Fock": 1.389, "MP2": 1.371, "CCSD(T)": 1.377, "ZBL": 1.47, "Kr–C": 1.372, "Molière": 1.429}, "formulas'_errors_in_%_of_r²SCAN's_distance": {"ZBL": 7.2, "Kr–C": 0.0, "Molière": 4.1}, "of_the_methods_but_Hartree–Fock": {"spread_in_%_of_r²SCAN's_distance": 1.2, "against_ZBL": "all stop the atoms closer together"}}, {"energy_eV": 100, "distance_Å": {"r²SCAN": 1.091, "LDA": 1.085, "PBE0": 1.091, "ωB97M-V": 1.092, "Hartree–Fock": 1.098, "MP2": 1.091, "CCSD(T)": 1.093, "ZBL": 1.139, "Kr–C": 1.083, "Molière": 1.151}, "formulas'_errors_in_%_of_r²SCAN's_distance": {"ZBL": 4.3, "Kr–C": -0.7, "Molière": 5.4}, "of_the_methods_but_Hartree–Fock": {"spread_in_%_of_r²SCAN's_distance": 0.7, "against_ZBL": "all stop the atoms closer together"}}, {"energy_eV": 300, "distance_Å": {"r²SCAN": 0.852, "LDA": 0.849, "PBE0": 0.851, "ωB97M-V": 0.852, "Hartree–Fock": 0.854, "MP2": 0.852, "CCSD(T)": 0.853, "ZBL": 0.875, "Kr–C": 0.84, "Molière": 0.908}, "formulas'_errors_in_%_of_r²SCAN's_distance": {"ZBL": 2.8, "Kr–C": -1.4, "Molière": 6.6}, "of_the_methods_but_Hartree–Fock": {"spread_in_%_of_r²SCAN's_distance": 0.4, "against_ZBL": "all stop the atoms closer together"}}, {"energy_eV": 1000, "distance_Å": {"r²SCAN": 0.615, "LDA": 0.613, "PBE0": 0.615, "ωB97M-V": 0.615, "Hartree–Fock": 0.616, "MP2": 0.615, "CCSD(T)": 0.615, "ZBL": 0.628, "Kr–C": 0.606, "Molière": 0.659}, "formulas'_errors_in_%_of_r²SCAN's_distance": {"ZBL": 2.1, "Kr–C": -1.5, "Molière": 7.3}, "of_the_methods_but_Hartree–Fock": {"spread_in_%_of_r²SCAN's_distance": 0.3, "against_ZBL": "all stop the atoms closer together"}}, {"energy_eV": 3000, "distance_Å": {"r²SCAN": 0.4308, "LDA": 0.4302, "PBE0": 0.4307, "ωB97M-V": 0.4308, "Hartree–Fock": 0.4311, "ZBL": 0.4413, "Kr–C": 0.4278, "Molière": 0.4566}, "formulas'_errors_in_%_of_r²SCAN's_distance": {"ZBL": 2.4, "Kr–C": -0.7, "Molière": 6.0}, "of_the_methods_but_Hartree–Fock": {"spread_in_%_of_r²SCAN's_distance": 0.1, "against_ZBL": "all stop the atoms closer together"}}]}, "momentum_transfer_cross_section": {"about": "The classical scattering integral of 1 − cos θ over the impact area, at that energy in the centre-of-mass frame, by our own quadrature. A calculated curve counts only where it's positive, so the pair's attraction is left out. The nuclear stopping is the energy that the moving atom loses to one at rest, integrated over the impact area, and so is that area times half its loss in a head-on collision. It's for the elements' mean masses, and leaves out electronic stopping.", "values": [{"energy_eV": 100, "area_Å²": {"r²SCAN": 4.36, "LDA": 4.31, "PBE0": 4.36, "ωB97M-V": 4.37, "Hartree–Fock": 4.43, "MP2": 4.35, "CCSD(T)": 4.37, "ZBL": 4.75, "Kr–C": 4.27, "Molière": 4.74}, "formulas'_errors_in_%_of_r²SCAN's_area": {"ZBL": 8.9, "Kr–C": -2.2, "Molière": 8.7}, "nuclear_stopping": {"Cl on Hg": {"energy_in_the_laboratory_eV": 118, "eV_Å²": {"r²SCAN": 131.0, "ZBL": 143.0}}, "Hg on Cl": {"energy_in_the_laboratory_eV": 666, "eV_Å²": {"r²SCAN": 741.0, "ZBL": 807.0}}}}, {"energy_eV": 300, "area_Å²": {"r²SCAN": 2.71, "LDA": 2.69, "PBE0": 2.71, "ωB97M-V": 2.71, "Hartree–Fock": 2.73, "MP2": 2.71, "CCSD(T)": 2.72, "ZBL": 2.88, "Kr–C": 2.64, "Molière": 3.05}, "formulas'_errors_in_%_of_r²SCAN's_area": {"ZBL": 6.2, "Kr–C": -2.5, "Molière": 12.5}, "nuclear_stopping": {"Cl on Hg": {"energy_in_the_laboratory_eV": 353, "eV_Å²": {"r²SCAN": 244.0, "ZBL": 259.0}}, "Hg on Cl": {"energy_in_the_laboratory_eV": 1998, "eV_Å²": {"r²SCAN": 1380.0, "ZBL": 1470.0}}}}, {"energy_eV": 1000, "area_Å²": {"r²SCAN": 1.48, "LDA": 1.47, "PBE0": 1.48, "ωB97M-V": 1.48, "Hartree–Fock": 1.49, "MP2": 1.48, "CCSD(T)": 1.48, "ZBL": 1.54, "Kr–C": 1.43, "Molière": 1.69}, "formulas'_errors_in_%_of_r²SCAN's_area": {"ZBL": 3.8, "Kr–C": -3.6, "Molière": 14.3}, "nuclear_stopping": {"Cl on Hg": {"energy_in_the_laboratory_eV": 1177, "eV_Å²": {"r²SCAN": 445.0, "ZBL": 462.0}}, "Hg on Cl": {"energy_in_the_laboratory_eV": 6658, "eV_Å²": {"r²SCAN": 2520.0, "ZBL": 2620.0}}}}, {"energy_eV": 3000, "area_Å²": {"r²SCAN": 0.759, "LDA": 0.756, "PBE0": 0.758, "ωB97M-V": 0.759, "Hartree–Fock": 0.76, "ZBL": 0.794, "Kr–C": 0.743, "Molière": 0.869}, "formulas'_errors_in_%_of_r²SCAN's_area": {"ZBL": 4.6, "Kr–C": -2.0, "Molière": 14.5}, "nuclear_stopping": {"Cl on Hg": {"energy_in_the_laboratory_eV": 3530, "eV_Å²": {"r²SCAN": 684.0, "ZBL": 715.0}}, "Hg on Cl": {"energy_in_the_laboratory_eV": 19975, "eV_Å²": {"r²SCAN": 3870.0, "ZBL": 4050.0}}}}]}, "electronic_states": {"about": "In r²SCAN. The screening is the energy as a share of the bare nuclei's repulsion. The spin is the excess of electrons with one spin over those with the other, or 2S. Where S² is well over S(S + 1), the determinant mixes several spin states, and its spin needn't be the true ground state's. Other methods' spins are given where their lowest configuration's differs. A dipole is positive if the second atom's end is. The next configuration's energy is over the lowest's, and is given only where one that was run lies within 1 eV. It has to differ in its numbers of σ, π, δ or φ electrons, or of doubly filled orbitals.", "values": [{"distance_Å": 0.3, "screening": 0.122, "electrons": "36 σ, 40 π, 17 δ, 4 φ", "spin": 1, "S²": 0.75, "highest_filled_level_eV": -3.98, "dipole_D": 4.07, "next_configuration_eV": 0.26, "starts_tried": 12}, {"distance_Å": 0.35, "screening": 0.0956, "electrons": "35 σ, 40 π, 18 δ, 4 φ", "spin": 3, "S²": 3.75, "highest_filled_level_eV": -2.22, "dipole_D": 1.47, "spin_in_other_methods": {"PBE0": 1, "ωB97M-V": 1, "Hartree–Fock": 1}, "next_configuration_eV": 0.1, "starts_tried": 18}, {"distance_Å": 0.4, "screening": 0.0759, "electrons": "35 σ, 40 π, 18 δ, 4 φ", "spin": 3, "S²": 3.76, "highest_filled_level_eV": -1.87, "dipole_D": 1.94, "spin_in_other_methods": {"PBE0": 1, "ωB97M-V": 1, "Hartree–Fock": 1}, "next_configuration_eV": 0.1, "starts_tried": 19}, {"distance_Å": 0.45, "screening": 0.0606, "electrons": "36 σ, 40 π, 17 δ, 4 φ", "spin": 1, "S²": 0.76, "highest_filled_level_eV": -3.0, "dipole_D": 3.8, "next_configuration_eV": 0.67, "starts_tried": 15}, {"distance_Å": 0.5, "screening": 0.0489, "electrons": "36 σ, 41 π, 16 δ, 4 φ", "spin": 1, "S²": 0.76, "highest_filled_level_eV": -2.38, "dipole_D": 0.66, "next_configuration_eV": 0.71, "starts_tried": 15}, {"distance_Å": 0.6, "screening": 0.0332, "electrons": "37 σ, 40 π, 16 δ, 4 φ", "spin": 1, "S²": 0.75, "highest_filled_level_eV": -2.05, "dipole_D": -2.53, "next_configuration_eV": 0.18, "starts_tried": 12}, {"distance_Å": 0.7, "screening": 0.023, "electrons": "37 σ, 40 π, 16 δ, 4 φ", "spin": 1, "S²": 0.75, "highest_filled_level_eV": -3.25, "dipole_D": -1.22, "starts_tried": 6}, {"distance_Å": 0.8, "screening": 0.0158, "electrons": "37 σ, 40 π, 16 δ, 4 φ", "spin": 1, "S²": 0.75, "highest_filled_level_eV": -3.44, "dipole_D": 0.08, "starts_tried": 6}, {"distance_Å": 0.9, "screening": 0.0109, "electrons": "37 σ, 40 π, 16 δ, 4 φ", "spin": 1, "S²": 0.75, "highest_filled_level_eV": -3.53, "dipole_D": 0.4, "starts_tried": 6}, {"distance_Å": 1.0, "screening": 0.00763, "electrons": "37 σ, 40 π, 16 δ, 4 φ", "spin": 1, "S²": 0.76, "highest_filled_level_eV": -3.67, "dipole_D": 0.29, "starts_tried": 6}, {"distance_Å": 1.1, "screening": 0.00541, "electrons": "37 σ, 40 π, 16 δ, 4 φ", "spin": 1, "S²": 0.76, "highest_filled_level_eV": -3.79, "dipole_D": 0.1, "starts_tried": 6}, {"distance_Å": 1.2, "screening": 0.00385, "electrons": "37 σ, 40 π, 16 δ, 4 φ", "spin": 1, "S²": 0.76, "highest_filled_level_eV": -3.91, "dipole_D": -0.09, "starts_tried": 6}, {"distance_Å": 1.3, "screening": 0.00272, "electrons": "37 σ, 40 π, 16 δ, 4 φ", "spin": 1, "S²": 0.76, "highest_filled_level_eV": -4.06, "dipole_D": -0.21, "starts_tried": 6}, {"distance_Å": 1.4, "screening": 0.00189, "electrons": "37 σ, 40 π, 16 δ, 4 φ", "spin": 1, "S²": 0.76, "highest_filled_level_eV": -4.25, "dipole_D": -0.25, "starts_tried": 6}, {"distance_Å": 1.5, "screening": 0.00128, "electrons": "37 σ, 40 π, 16 δ, 4 φ", "spin": 1, "S²": 0.76, "highest_filled_level_eV": -4.47, "dipole_D": -0.19, "starts_tried": 6}, {"distance_Å": 1.6, "screening": 0.00083, "electrons": "37 σ, 40 π, 16 δ, 4 φ", "spin": 1, "S²": 0.76, "highest_filled_level_eV": -4.73, "dipole_D": -0.04, "starts_tried": 5}, {"distance_Å": 1.8, "screening": 0.000272, "electrons": "37 σ, 40 π, 16 δ, 4 φ", "spin": 1, "S²": 0.76, "highest_filled_level_eV": -5.28, "dipole_D": 0.49, "starts_tried": 5}, {"distance_Å": 2.0, "screening": -1.26e-06, "electrons": "37 σ, 40 π, 16 δ, 4 φ", "spin": 1, "S²": 0.76, "highest_filled_level_eV": -5.81, "dipole_D": 1.21, "starts_tried": 6}, {"distance_Å": 2.2, "screening": -0.00012, "electrons": "37 σ, 40 π, 16 δ, 4 φ", "spin": 1, "S²": 0.76, "highest_filled_level_eV": -6.28, "dipole_D": 2.01, "starts_tried": 6}]}, "convergence_with_the_basis": [{"distance_Å": 0.45, "r²SCAN_eV": {"double_zeta": 2662.5, "triple_zeta": 2637.6, "quadruple_zeta": 2634.3}, "triple_over_quadruple_in_%": 0.1}, {"distance_Å": 0.9, "r²SCAN_eV": {"double_zeta": 241.8, "triple_zeta": 237.5, "quadruple_zeta": 236.7}, "triple_over_quadruple_in_%": 0.3}, {"distance_Å": 1.4, "r²SCAN_eV": {"double_zeta": 27.37, "triple_zeta": 26.46, "quadruple_zeta": 26.35}, "triple_over_quadruple_in_%": 0.4}, {"distance_Å": 1.8, "r²SCAN_eV": {"double_zeta": 3.158, "triple_zeta": 2.96, "quadruple_zeta": 2.931}, "triple_over_quadruple_in_%": 1.0}], "against_VASP": {"about": "How close VASP's PAW files can come. These are other runs than those above: r²SCAN without spin and with Fermi smearing of 0.3 eV, for the pair and its atoms, so that both codes treat spin and occupations alike. The values are free energies. VASP had its PBE-made files, a cubic box of 11 Å and the stated cutoff. Its error is against PySCF with all electrons, and includes those of its frozen cores, its overlapping spheres, its cutoff and its box, and that of PySCF's basis. The box's reached 3.5% in tests with Cs, at 3 eV. VASP's error is given as a percentage only where the all-electron repulsion is over 3 eV. A null is a run that didn't converge or finish, as VASP's may not where its spheres overlap far.", "values": [{"distance_Å": 1.0, "all_electrons_eV": 149.6, "VASP_eV": {"Cl and Hg at 400 eV": 144.9, "Cl_h and Hg_sv_GW at 900 eV": 131.6}, "error_in_%": {"Cl and Hg at 400 eV": -3.2, "Cl_h and Hg_sv_GW at 900 eV": -12.0}}, {"distance_Å": 1.1, "all_electrons_eV": 96.45, "VASP_eV": {"Cl and Hg at 400 eV": 99.88, "Cl_h and Hg_sv_GW at 900 eV": 89.93}, "error_in_%": {"Cl and Hg at 400 eV": 3.6, "Cl_h and Hg_sv_GW at 900 eV": -6.8}}, {"distance_Å": 1.2, "all_electrons_eV": 62.98, "VASP_eV": {"Cl and Hg at 400 eV": 67.49, "Cl_h and Hg_sv_GW at 900 eV": 61.09}, "error_in_%": {"Cl and Hg at 400 eV": 7.2, "Cl_h and Hg_sv_GW at 900 eV": -3.0}}, {"distance_Å": 1.3, "all_electrons_eV": 41.18, "VASP_eV": {"Cl and Hg at 400 eV": 44.53, "Cl_h and Hg_sv_GW at 900 eV": 40.81}, "error_in_%": {"Cl and Hg at 400 eV": 8.1, "Cl_h and Hg_sv_GW at 900 eV": -0.9}}, {"distance_Å": 1.4, "all_electrons_eV": 26.67, "VASP_eV": {"Cl and Hg at 400 eV": 28.74, "Cl_h and Hg_sv_GW at 900 eV": 26.63}, "error_in_%": {"Cl and Hg at 400 eV": 7.8, "Cl_h and Hg_sv_GW at 900 eV": -0.1}}, {"distance_Å": 1.5, "all_electrons_eV": 16.93, "VASP_eV": {"Cl and Hg at 400 eV": 18.14, "Cl_h and Hg_sv_GW at 900 eV": 16.92}, "error_in_%": {"Cl and Hg at 400 eV": 7.1, "Cl_h and Hg_sv_GW at 900 eV": -0.1}}, {"distance_Å": 1.6, "all_electrons_eV": 10.4, "VASP_eV": {"Cl and Hg at 400 eV": 11.11, "Cl_h and Hg_sv_GW at 900 eV": 10.38}, "error_in_%": {"Cl and Hg at 400 eV": 6.8, "Cl_h and Hg_sv_GW at 900 eV": -0.2}}, {"distance_Å": 1.8, "all_electrons_eV": 3.215, "VASP_eV": {"Cl and Hg at 400 eV": 3.489, "Cl_h and Hg_sv_GW at 900 eV": 3.206}, "error_in_%": {"Cl and Hg at 400 eV": 8.5, "Cl_h and Hg_sv_GW at 900 eV": -0.3}}, {"distance_Å": 2.0, "all_electrons_eV": 0.213, "VASP_eV": {"Cl and Hg at 400 eV": 0.334, "Cl_h and Hg_sv_GW at 900 eV": 0.221}}, {"distance_Å": 2.2, "all_electrons_eV": -0.885, "VASP_eV": {"Cl and Hg at 400 eV": -0.821, "Cl_h and Hg_sv_GW at 900 eV": -0.87}}]}, "run_times": ["a free atom's levels in PySCF, in r²SCAN and then Hartree–Fock, to choose its frozen core, 2 runs (1 atoms): 2 to 8 s each on 16 vCPUs (AMD EPYC).", "all-electron runs of a free atom in PySCF: a search of its configurations in r²SCAN, and then LDA, PBE0, ωB97M-V, Hartree–Fock, MP2 and CCSD(T), 2 runs (1 atoms): 6 to 48 s each on 16 vCPUs (AMD EPYC, Intel Xeon).", "all-electron runs of the pair at each distance in PySCF: a search of its configurations in r²SCAN, and then LDA, PBE0, ωB97M-V, Hartree–Fock, MP2 and CCSD(T) (2 atoms): 2,390 s on 32 vCPUs (AMD EPYC).", "a search of the pair's configurations, in all-electron Hartree–Fock in PySCF (2 atoms): 674 s on 16 vCPUs (Intel Xeon).", "all-electron r²SCAN single points without spin in PySCF, of the pair and its atoms (2 atoms): 107 s on 16 vCPUs (AMD EPYC)."]}